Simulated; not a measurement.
{"formula": "CsK2MnCl5", "space_group": "I4/mcm", "property": "electric field gradients and quadrupole couplings", "method": {"name": "r²SCAN+U+rVV10 (U = 1.7 eV on Mn)", "program": "dft", "known_error": "In our tests on 74 crystals, none a known magnet or with a U, 83 quadrupole couplings lay typically 10% from the measured ones, but small ones can be far off, and in four salts with nearly degenerate d orbitals Fe's Mössbauer splittings were mostly 1.6 to 3 times too large."}, "notes": ["The gradients are for atoms at rest. Vzz is the tensor's principal value of largest size. A coupling is the size of eQVzz/h, for the isotope's tabulated quadrupole moment Q (Stone, IAEA, INDC(NDS)-0833, 2021). A site's number counts its element's sites in the structure's order.", "The gradients are those of the magnetic state, whose order, uneven filling of the orbitals or slight distortion can give a site a gradient or an asymmetry that the structure's symmetry forbids. Where it makes a site's atoms differ, the largest is given. An NQR line leaves out the hyperfine field of that order, which would split it.", "The remaining notes are on the crystal's structure and ground state.", "In our tests on five chlorides and bromides, the gap in r²SCAN with a U was up to 1.5 eV too narrow.", "r²SCAN+U+rVV10 can choose the wrong magnetic order, or give one to a crystal that really has none."], "values": {"sites": {"Cs": {"Vzz_1e21_V_per_m2": -4.84, "asymmetry": 0.0, "isotope": "133Cs", "quadrupole_coupling_size_MHz": 0.402, "highest_NQR_line_MHz": 0.086}, "K": {"Vzz_1e21_V_per_m2": -1.48, "asymmetry": 0.21, "isotope": "39K", "quadrupole_coupling_size_MHz": 2.15, "highest_NQR_line_MHz": 1.08}, "Mn": {"Vzz_1e21_V_per_m2": -2.57, "asymmetry": 0.0, "isotope": "55Mn", "quadrupole_coupling_size_MHz": 20.5, "highest_NQR_line_MHz": 6.15}, "Cl1": {"Vzz_1e21_V_per_m2": -0.69, "asymmetry": 0.0, "Vzz_axis": "along c (towards a neighbouring Cs)", "isotope": "35Cl", "quadrupole_coupling_size_MHz": 1.37, "highest_NQR_line_MHz": 0.683}, "Cl2": {"Vzz_1e21_V_per_m2": 6.27, "asymmetry": 0.06, "Vzz_axis": "towards a neighbouring Mn", "isotope": "35Cl", "quadrupole_coupling_size_MHz": 12.4, "highest_NQR_line_MHz": 6.19}}}, "structure": {"cell": {"a": 8.549, "c": 14.299}, "sites": [["Cs", "4a", 0, 0, 0.25], ["K", "8h", 0.1618, 0.6618, 0], ["Mn", "4b", 0, 0.5, 0.25], ["Cl", "4c", 0, 0, 0], ["Cl", "16l", 0.1483, 0.6483, 0.3564]], "relaxed_in": "r²SCAN+U+rVV10 (U = 1.7 eV on Mn)", "starting_structure": "a calculated one from the Alexandria database"}, "ground_state": {"method": "r²SCAN+U+rVV10", "program": "dft", "energy_above_hull_meV_per_atom": 26, "magnetic_order": "antiferromagnetic"}, "notes_on_the_results": {"notes": ["By Löwdin's projections, Cl1's p orbital along the axis of Vzz holds 1.88 electrons, and the two across it 1.92 each on average; Cl2's p orbital along the axis of Vzz holds 1.83 electrons, and the two across it 1.90 each on average. These counts move charge from anions to cations, so they compare only between sites with like neighbours, and to about 0.03 electron. In our tests an imbalance of under 0.2 electron followed the gradient poorly."]}, "run_times": {"this_property": ["r²SCAN+U+rVV10 single point with electric field gradients (18 atoms, 75 k-points, spin-polarised): 44 s on 16 vCPUs (Intel Xeon).", "r²SCAN+U+rVV10 single point (18 atoms, 75 k-points, spin-polarised): 69 s on 16 vCPUs (Intel Xeon).", "Together these used 30 vCPU-minutes."]}}